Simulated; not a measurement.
{"formula": "RbCuTe", "space_group": "C2/m", "property": "effective masses", "method": {"name": "r²SCAN+rVV10 without spin–orbit coupling or phonons, as the bare bands' conductivity masses, averaged over each edge's carriers at 300 K", "program": "The DFT code and BoltzTraP2 26.3.1", "known_error": "In our tests against HSE06 with spin–orbit coupling, r²SCAN's mean masses were 8% off for the electrons of 12 semiconductors and 13% off for the holes of nine, which were mostly too light."}, "notes": ["A carrier's mass is the harmonic mean over directions.", "The distance to the next band is the least at one k-point, among the states within 0.1 eV of the edge.", "Coordinates of k are in the reciprocal axes of the conventional cell.", "The remaining notes are on the crystal's structure and ground state.", "r²SCAN+rVV10 puts Cu's and Ag's filled d levels too high, so such a compound's gap is typically 0.6 to 1.1 eV too narrow, and can close."], "structure": {"cell": {"a": 13.83, "b": 4.334, "c": 6.434, "beta": 102.01}, "sites": [["Rb", "4i", 0.0975, 0, 0.299], ["Cu", "4i", 0.218, 0, 0.9151], ["Te", "4i", 0.3726, 0, 0.2264]], "relaxed_in": "r²SCAN+rVV10", "starting_structure": "a calculated one from the Open Quantum Materials Database"}, "values": {"electron_mass_mₑ": 0.24, "electron_masses_by_direction_mₑ": {"at 20° from [101]": 0.2, "along b": 0.23, "at 21° from [10−1]": 0.33}, "electron_density_of_states_mass_mₑ": 0.24, "effective_density_of_conduction_states_at_300_K_per_cm3": 3e+18, "conduction_bottom_at": "Γ", "distance_to_the_next_conduction_band_eV": 0.07, "hole_mass_mₑ": 0.47, "hole_masses_by_direction_mₑ": {"along b": 0.17, "at 23° from [101]": 3.4, "at 17° from [10−1]": 8.2}, "hole_density_of_states_mass_mₑ": 1.4, "effective_density_of_valence_states_at_300_K_per_cm3": 4.1e+19, "valence_top_at": "zone-boundary point k = (1, 0, 0)", "distance_to_the_next_valence_band_eV": 0.76}, "ground_state": {"method": "r²SCAN+rVV10", "program": "dft", "energy_above_hull_meV_per_atom": 3, "magnetic_order": "none"}, "run_times": {"this_property": ["r²SCAN+rVV10 single point with band energies (6 atoms, 135 k-points, bands at 82 k-points): 26 s on 4 vCPUs (Intel Xeon).", "r²SCAN+rVV10 single point with band energies, 4 runs (6 atoms, 135 k-points): from 11 s (bands at 244 k-points) to 15 s (bands at 320 k-points) on 16 vCPUs (Intel Xeon), summing to 50 s.", "BoltzTraP2, band interpolation and Boltzmann transport (6 atoms, 3 bands, 539 irreducible k-points): 6 s on 4 vCPUs (AMD EPYC).", "Together these used 15 vCPU-minutes."]}}